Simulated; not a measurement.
{"formula": "C16H13BrO2", "space_group": "P2_1", "property": "relaxed structure and formation energy", "method": {"name": "r²SCAN+rVV10", "program": "dft", "known_error": "On molecular and organic crystals with hydrogen in our tests, none with a Hubbard U, it put 14 formation energies 0.1 eV per atom below their measured enthalpies, and made volumes 5% too small, on average. Its competing phases and elements may have used any of our builds. Put on one zero, their energies agreed within 0.13 meV per atom in nine of ten, but about one magnetic run in fifty ended in another state."}, "notes": ["The hull is built from a list of measured and predicted phases of these elements, in the same method. Most of those were relaxed by a learned potential and then loosely by DFT, which in a few left the potential's cell as it was.", "The formation energy leaves out zero-point energy, which matters with so much hydrogen.", "The cohesive energy is relative to free atoms, and not to free molecules.", "An organic compound can lie far above the hull and still keep, since its bonds change only over high barriers.", "The groups are judged by their atoms' distances, and leave out bonds to metals.", "A label such as C1 counts that element's sites, in the structure's order.", "The formation energy is relative to graphite, H₂ molecules, O₂ molecules and solid Br₂.", "Our list of phases has no other structure of this formula, so none was compared.", "In a crystal of molecules, the gap in r²SCAN+rVV10 was typically 35 to 45% narrower than by G₀W₀ in our tests."], "values": {"formation_energy_eV_per_atom": -0.107, "energy_above_hull_meV_per_atom": 206, "cohesive_energy_eV_per_atom": 5.13, "band_gap_eV": 2.73, "gap_is_direct": false, "least_direct_gap_eV": 2.81, "density_g_per_cm3": 1.66, "volume_Å3_per_atom": 9.91, "magnetic_order": "none", "covalent_groups_of_non_metals_per_formula_unit": {"C16H13BrO2": 1}, "dimensions_of_bonding": 0, "is_polar": true, "nearest_neighbours_Å": {"C–H": 1.08, "C–O": 1.21, "C–C": 1.34, "C–Br": 1.87}, "neighbours": {"C1": "1 H at 1.08 Å, 1 C at 1.34 Å and 1 Br at 1.87 Å (C–C–Br 122°)", "C2": "2 C at 1.34 and 1.46 Å and 1 O at 1.39 Å", "C3, C5, C6, C9, C10, C13, C14, C15 and C16": "1 H at 1.08 Å and 2 C at 1.38 to 1.41 Å (C–C–C 119 to 122°)", "C4, C7 and C12": "3 C at 1.40 to 1.48 Å", "C8": "2 O at 1.21 and 1.37 Å and 1 C at 1.48 Å", "C11": "3 H at 1.09 Å and 1 C at 1.48 Å", "H1, H2, H3, H4, H5, H6, H7, H8, H9, H10, H11, H12 and H13": "1 C at 1.08 to 1.09 Å", "O1": "2 C at 1.37 and 1.39 Å (116° apart)", "O2": "1 C at 1.21 Å", "Br": "1 C at 1.87 Å"}, "lowest_mixture_of_other_formulas": [{"formula": "C", "share_of_atoms": 0.438}, {"formula": "CH4", "space_group": "I-43m", "share_of_atoms": 0.312, "formation_energy_eV_per_atom": -0.258, "structure_is_from": "the Materials Project"}, {"formula": "(H3O)Br·2H2O", "space_group": "Cc", "share_of_atoms": 0.172, "formation_energy_eV_per_atom": -0.978, "structure_is_from": "the Materials Project"}, {"formula": "(H3O)Br", "space_group": "R3m", "share_of_atoms": 0.078, "formation_energy_eV_per_atom": -0.827, "structure_is_from": "the Materials Project"}], "energy_above_that_mixture_meV_per_atom": 206}, "structure": {"cell": {"a": 9.611, "b": 5.378, "c": 12.982, "beta": 109}, "sites": [["C", "2a", 0.0235, 0.0201, 0.2589], ["C", "2a", 0.1042, 0.8403, 0.2349], ["C", "2a", 0.1246, 0.0264, 0.0638], ["C", "2a", 0.1567, 0.8356, 0.1413], ["C", "2a", 0.1778, 0.0195, 0.977], ["C", "2a", 0.2434, 0.6378, 0.1272], ["C", "2a", 0.2656, 0.8226, 0.9622], ["C", "2a", 0.2734, 0.6397, 0.3833], ["C", "2a", 0.2862, 1.0054, 0.7896], ["C", "2a", 0.2965, 0.6322, 0.0401], ["C", "2a", 0.2976, 0.4087, 0.4494], ["C", "2a", 0.3221, 0.8175, 0.8689], ["C", "2a", 0.3383, 0, 0.7018], ["C", "2a", 0.4129, 0.6239, 0.8557], ["C", "2a", 0.4277, 0.8065, 0.69], ["C", "2a", 0.465, 0.6183, 0.7678], ["H", "2a", 0.0137, 0.684, 0.7902], ["H", "2a", 0.0573, 0.1832, 0.0705], ["H", "2a", 0.1504, 0.1733, 0.9202], ["H", "2a", 0.216, 0.1589, 0.7949], ["H", "2a", 0.2117, 0.3937, 0.4871], ["H", "2a", 0.2706, 0.4852, 0.1847], ["H", "2a", 0.2864, 0.2456, 0.3972], ["H", "2a", 0.308, 0.1482, 0.6421], ["H", "2a", 0.364, 0.4748, 0.0345], ["H", "2a", 0.4057, 0.4109, 0.511], ["H", "2a", 0.444, 0.4736, 0.9143], ["H", "2a", 0.4665, 0.8014, 0.6205], ["H", "2a", 0.4659, -0.0344, 0.2405], ["O", "2a", 0.1398, 0.6323, 0.3019], ["O", "2a", 0.3549, 0.8154, 0.3951], ["Br", "2a", 0.0299, 0.5115, 0.6147]], "relaxed_in": "r²SCAN+rVV10", "before_relaxation": {"source": "a measured one from the Crystallography Open Database", "space_group": "P2_1", "cell": {"a": 9.977, "b": 5.503, "c": 13.198, "beta": 108.25}, "sites": [["C", "2a", 0.0321, 0, 0.2613], ["C", "2a", 0.1133, 0.8351, 0.2369], ["C", "2a", 0.1271, 0.006, 0.0673], ["C", "2a", 0.1633, 0.8311, 0.1449], ["C", "2a", 0.174, 0.004, 0.9782], ["C", "2a", 0.246, 0.643, 0.1287], ["C", "2a", 0.2622, 0.8226, 0.9646], ["C", "2a", 0.2773, 0.639, 0.3875], ["C", "2a", 0.2769, 0.997, 0.7949], ["C", "2a", 0.2946, 0.642, 0.0414], ["C", "2a", 0.3021, 0.423, 0.4538], ["C", "2a", 0.3157, 0.8211, 0.8724], ["C", "2a", 0.3256, 0.001, 0.7057], ["C", "2a", 0.4072, 0.651, 0.8605], ["C", "2a", 0.4173, 0.824, 0.6965], ["C", "2a", 0.4583, 0.653, 0.7729], ["H", "2a", 0.0007, 0.6285, 0.7858], ["H", "2a", 0.0684, 0.1317, 0.0742], ["H", "2a", 0.1456, 0.127, 0.9275], ["H", "2a", 0.2158, 0.1192, 0.8016], ["H", "2a", 0.2433, 0.4275, 0.4991], ["H", "2a", 0.2695, 0.5158, 0.1772], ["H", "2a", 0.2801, 0.2814, 0.4093], ["H", "2a", 0.2959, 0.1208, 0.654], ["H", "2a", 0.3516, 0.5139, 0.034], ["H", "2a", 0.3994, 0.4178, 0.497], ["H", "2a", 0.4372, 0.5301, 0.9117], ["H", "2a", 0.451, 0.8221, 0.6383], ["H", "2a", 0.4781, 0.0342, 0.2325], ["O", "2a", 0.1525, 0.6295, 0.3038], ["O", "2a", 0.3502, 0.8195, 0.3967], ["Br", "2a", 0.0199, 0.4888, 0.6155]]}}, "measured": ["Measured at an unlisted temperature: a = 9.977 Å, b = 5.503 Å, c = 13.198 Å and β = 108.25° (Chen et al., Organic letters, 2010; COD 1503085). The relaxed volume is 7.8% smaller. In the measured cell, the relaxed fractional coordinates put every atom but H within 0.22 Å of its measured place, and every H within 0.42 Å. A measured place of H is often rough, above all where it was found with X-rays, which hardly see H and put it too near the atom that it is bonded to. One C atom's nearest C in the measured crystal lies at 1.45 Å, and in the relaxed one those two lie 1.48 Å apart. Either the calculation or the measurement may be at fault, since published coordinates are often much less sure than the cell."], "notes_on_the_results": {"notes": ["DFT reaches this structure both by itself and after a learned potential has taken the relaxation's first steps. No distortion of lower symmetry was looked for, except any that an order of spins or orbitals brings, so the crystal may be unstable against one.", "Its volume ends 8% smaller than in the measured structure from which it began. The calculation leaves out thermal and zero-point expansion.", "The strongest bonds, judged by their lengths, form separate C₁₆H₁₃O₂Br groups, and the shortest contact between those is H–O at 2.28 Å. Between atoms other than H it is C–O at 3.33 Å.", "No moments survive from a start with parallel spins.", "The band gap is indirect, from Γ to a point near k = (0, 0.44, 0.5). The least direct gap lies at a point near k = (0.04, 0.41, −0.49). Here k is in the reciprocal axes of the conventional cell."]}, "run_times": {"relaxation_and_ground_state": ["The learned potential PET-MAD, first guess at the structure, which DFT may not use (64 atoms): 62 s on 4 vCPUs (AMD EPYC).", "r²SCAN+rVV10 single point, 2 runs (64 atoms, 18 k-points, spin-polarised): 13 to 24 s each on 16 vCPUs (AMD EPYC).", "r²SCAN+rVV10 relaxation, 3 runs (64 atoms): from 22 s (60 k-points, 2 steps) to 46 s (18 k-points, 15 steps) on 16 vCPUs (AMD EPYC), summing to 1.8 min.", "r²SCAN+rVV10 single point with band energies, 3 runs (64 atoms, 18 k-points): from 29 s (bands at 38 k-points) to 58 s (bands at 42 k-points) on 16 vCPUs, summing to 2.2 min.", "Together these used 78 vCPU-minutes."]}}